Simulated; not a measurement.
{"formula": "SrV2F6", "space_group": "P-31m", "property": "magnetocrystalline anisotropy and orbital moments", "method": {"name": "r²SCAN with spin–orbit coupling, in the projected form, by second variation", "program": "dft", "known_error": "On insulators with first-row d³ or high-spin d⁵ ions in our tests, it missed the measured anisotropy by up to 0.35 meV per magnetic atom. On eight of those in the DFT code, second variation missed by up to 0.13 meV, which was half of that crystal's measured value, and gave the wrong sign for one with a tiny anisotropy. r²SCAN has no unique form for spins that can tilt. On 60 random magnets with small cells, in the DFT code but with older PAW data and coarser k-meshes, the spin–orbit part in its multicollinear form, which we trust less, differed from the projected form's by a median of 21%, and had the other sign for 6. In the projected form, second variation came within 10% of self-consistent runs for 56 of the 58 of those that had both."}, "notes": ["Spin–orbit coupling is added to the collinear state by second variation. In r²SCAN the spin moments within atomic spheres are V ±2.26 μB. This calculation leaves out the U, so its moments and gap differ from the ground state's. Without spin–orbit coupling, and on a rough k-mesh, the gap is about 2.1 eV.", "The anisotropy is for 0 K, and includes the dipolar energy. We haven't tested the orbital moments against measurements.", "The remaining notes are on the crystal's structure and ground state.", "In our tests on five chlorides and bromides, the gap in r²SCAN with a U was up to 1.5 eV too narrow. We have tested no fluoride, whose gap may be several eV too narrow.", "r²SCAN+U can choose the wrong magnetic order, or give one to a crystal that really has none."], "caution": "Some of these results are doubtful; see the notes after them.", "structure": {"cell": {"a": 5.397, "c": 5.287}, "sites": [["Sr", "1a", 0, 0, 0], ["V", "2d", "1/3", "2/3", 0.5], ["F", "6k", 0.3543, 0, 0.2833]], "relaxed_in": "r²SCAN+U (U = 1 eV on V)", "starting_structure": "a calculated one from the Alexandria database"}, "values": {"anisotropy_constant_MJ_per_m3": 0.091, "anisotropy_energy_meV_per_magnetic_atom": 0.038, "easy_axis": "c", "direction_is_clear_of_the_known_error": false, "orbital_moments_μB": {"spins along c": {"V": -0.026}, "spins along [1 −1 0]": {"V": -0.025}}}, "ground_state": {"method": "r²SCAN+U", "program": "dft", "energy_above_hull_meV_per_atom": 28, "magnetic_order": "antiferromagnetic"}, "notes_on_the_results": {"notes": ["In the calculated order, spins are opposed in all of the V–V pairs at 3.12 Å. The real crystal's pattern can be another.", "The easy axis comes out as c. Spins at right angles to it, along [1 −1 0], cost 0.0380 meV per magnetic atom more, so K = 0.091 MJ/m³. K is less than semilocal functionals usually miss by in an insulator, so which direction is easier isn't settled.", "In meV per magnetic atom, the energy along [1 −1 0] less that along c is made of +0.0114 from spin–orbit coupling in second variation and +0.0266 from the dipolar fields between the atoms (without a sample's shape). Half the change in each element's spin–orbit energy is Sr −0.0001, V +0.0110, F +0.0005. That splits what two elements cause together equally between them, and would add up to the first part if second order were exact.", "Orbital moments are means over a site's atoms, projected on orthogonalised (Löwdin) atomic orbitals, in second variation, and positive where parallel to the atom's spin.", "The dipolar part is summed over the spin density of the run without spin–orbit coupling. It leaves out each atom's field on itself, taking an atom to be all the points that lie nearest to it. With touching spheres as the atoms, it would be +0.0294 meV per magnetic atom, in place of +0.0266.", "In its projected form, r²SCAN sees the spin density only along the direction that is being tested, so a tilt of the spins away from that direction has no exchange field.", "The finest k-mesh has 648 points, with a smearing of 0.05 eV. The directions are compared by their free energies at that smearing. The PAW data and the cutoff, of 627 eV, are the defaults of the DFT code."]}, "run_times": {"this_property": ["r²SCAN single point (9 atoms, 81 k-points, spin-polarised): 14 s on 4 vCPUs (Intel Xeon).", "NumPy and SciPy, dipolar sum over the spin density: 8 s on 4 vCPUs (Intel Xeon).", "r²SCAN single point with force-theorem magnetic anisotropy, continued from the converged state (9 atoms, 81 k-points, 648-point k-mesh for the non-self-consistent bands, spin-polarised): 99 s on 4 vCPUs (Intel Xeon).", "Together these used 8.1 vCPU-minutes."]}}